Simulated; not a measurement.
{"material": "amorphous SiO₂/largely crystalline HfO₂ with an oxide layer of 75% Li and 25% Dy", "family": "dipole layers between amorphous silica and largely crystalline hafnia", "design": {"dopant": "Li", "codopant": "Dy", "share": 25}, "added_cations_1e14_per_cm2": {"Dy": 1.81, "Li": 5.44}, "method": "Learned potentials made this structure. NEP89 quenched the two films, and PET-MAD relaxed them, and then, with every mass set to 25 u, melted the middle of the stack at 5000 K, held it at 3200 K for 4.5 ps, cooled it to 1400 K in 9 ps and then to 100 K, and relaxed it. r²SCAN in our DFT code at 500 eV (PAW, Γ point, dipole correction) then relaxed it for up to 12 steps, towards 0.12 eV/Å. Atoms tagged 0 stayed where the potentials put them, and those tagged 2 moved as one body. The undoped stacks' and crystalline oxides' values were calculated beforehand in our DFT code, with the same PAW files. A threshold shift is the vacuum step of a blank, which is the same stack with a layer of HfO₂, less this stack's. The learned potential is poor for open 4f shells, so it melted Y in place of Dy, and only the DFT relaxation tells the two apart. There Dy is trivalent, with its 4f electrons held in the core, so their levels are left out of the gap.", "check_against_measurements": "This method missed its check: for six elements, differences between mean shifts were 0.32 V off, where 0.25 was allowed and predicting no change gives 0.44. That supports a large change's direction, and not its size. The other quantities are unchecked. Measured with Dy alone, in other stacks: about −0.25 V from a 1 nm cap, of which an unknown share reached the interface (Van Elshocht et al., Journal of Vacuum Science and Technology B 27, 209, 2009). No measured shift was compared for Li.", "limits": "There is no silicon channel, gate metal or fixed charge, and the layer was put at the interface by hand. The potentials have no explicit long-range electrostatics. PET-MAD's energies favour large dipoles more than r²SCAN's do, so it probably exaggerates differences between layers. The slab's free faces can set its gap. The melt's height is fixed by an assumed volume for each oxide, which the added thickness mostly repeats.", "note": "This is one small glass. Its step scatters from glass to glass by 0.6 to 1.2 V, depending on the layer, so only the mean of many is a prediction. A state's shares are as our DFT code divides it among the atoms, and another division would give other shares.", "caution": "Some of these results are doubtful; see the notes after them.", "zero_of_the_shifts": "The blank only adds HfO₂ to HfO₂, which should shift nothing, yet its vacuum step lies 0.26 ± 0.05 V from that of the stack with no layer, for an unknown cause. So the zero of these shifts is unsure by about that much, and those from the blank were mostly more negative than the measured ones.", "threshold_shift_of_all_cells_V": {"mean": -0.707, "standard_error": 0.075, "cells": 128, "mean_from_the_stack_with_no_layer": -0.443}, "r2SCAN": {"vacuum_step_hafnia_less_silica_eV": 0.283, "slab_gap_eV": 4.009, "highest_filled_state_shares": {"O": 0.92, "Si": 0.0, "Hf": 0.02, "Li": 0.03, "Dy": 0.03}, "lowest_empty_state_shares": {"O": 0.67, "Si": 0.29, "Hf": 0.01, "Li": 0.03, "Dy": 0.0}, "threshold_shift_V": -1.711, "largest_force_left_eV_per_angstrom": 0.078, "dopants": {"Dy": {"effective_coordination_number": 6.18, "oxygen_bond_angstrom": 2.291, "share_of_its_oxygens_on_Si": 0.18, "share_of_its_oxygens_on_Hf": 0.73}, "Li": {"effective_coordination_number": 2.65, "oxygen_bond_angstrom": 1.909, "share_of_its_oxygens_on_Si": 0.71, "share_of_its_oxygens_on_Hf": 0.21}}, "Si_O_Si_bridges": 44, "oxygens_on_one_Si": 8, "O_O_bonds": 0}, "structure_from_the_learned_potentials": {"cell_angstrom": [10.5, 10.5, 28.0], "elements": "O Si Si Si O O O Si O O O Si Si O Si O Si Si Si O Si O O Si O O O Si Si O O O O O Si O O Si O O Si O O O O Si O O Si O O O O Si O Si O O O Si Si O O Si O O O O O O O O O O O O O O O Hf O O O Hf O O O Hf O O Hf O Hf O O O O Hf O O O Hf O O Hf O O Hf Hf Hf O O O Hf O Hf O O O O O Hf Hf Hf Hf O O O Hf Hf O O Hf O O O Hf Hf Hf O Hf O O O Li Li O O O Li Dy Dy O O Li O Li Li", "tags": "00111100000110111001000110100110001110100111110011010100111110001101111012212111111212121221211121122221122121122121221212122111122212221121222111111111111111", "positions_angstrom": [[3.377, 3.662, 5.957], [4.443, 4.417, 6.941], [7.004, 6.202, 9.198], [3.077, 9.828, 12.235], [6.796, 8.593, 13.152], [10.443, 6.129, 11.663], [4.053, 10.207, 8.406], [3.452, 9.07, 7.403], [10.32, 10.194, 5.771], [0.429, 7.787, 7.054], [9.6, 4.135, 7.269], [3.316, 6.799, 11.716], [4.857, 0.402, 9.7], [0.727, 4.237, 5.313], [5.92, 7.187, 13.227], [3.993, 10.375, 10.98], [9.672, 7.224, 10.814], [1.226, 7.245, 8.402], [0.24, 4.218, 8.387], [8.622, 4.994, 14.824], [5.361, 7.169, 6.885], [0.87, 9.965, 8.226], [9.397, 2.346, 5.28], [8.306, 9.235, 12.866], [0.963, 1.312, 9.914], [4.699, 8.564, 6.499], [8.04, 2.205, 10.444], [9.644, 3.925, 5.682], [10.428, 0.563, 8.901], [2.788, 5.474, 12.644], [9.104, 0.003, 9.633], [4.219, 6.012, 6.818], [7.773, 5.666, 7.913], [6.551, 6.678, 5.893], [1.197, 1.681, 11.478], [3.833, 9.839, 13.62], [10.12, 3.834, 9.872], [0.819, 9.331, 6.725], [6.973, 5.983, 13.046], [2.749, 7.837, 8.241], [1.814, 3.294, 6.16], [8.153, 6.778, 10.152], [2.137, 2.991, 11.719], [2.567, 8.232, 12.127], [6.609, 3.502, 13.953], [3.314, 3.9, 12.442], [6.019, 4.172, 6.548], [0.948, 5.666, 8.499], [7.833, 0.57, 10.499], [6.446, 0.006, 9.816], [9.992, 1.498, 7.647], [9.199, 8.44, 11.766], [1.41, 1.772, 5.75], [4.995, 3.678, 9.815], [2.364, 9.515, 6.275], [7.235, 5.285, 6.403], [4.912, 7.082, 11.896], [5.019, 2.04, 9.681], [0.245, 7.755, 9.642], [9.202, 3.138, 11.131], [7.7, 4.623, 13.541], [4.112, 3.984, 8.466], [5.928, 7.349, 8.413], [10.37, 1.303, 6.066], [6.146, 4.888, 9.714], [10.226, 2.164, 11.976], [1.483, 3.366, 7.758], [7.881, 0.123, 12.049], [2.867, 6.305, 10.285], [8.53, 4.108, 12.203], [4.45, 3.963, 11.289], [8.346, 4.826, 5.287], [3.885, 4.058, 16.61], [3.434, 5.323, 20.903], [10.433, 0.072, 20.9], [8.695, 1.436, 19.06], [6.933, 7.85, 20.712], [6.579, 4.066, 16.702], [5.154, 4.046, 18.883], [3.465, 8.082, 18.58], [5.184, 6.715, 19.068], [1.659, 1.44, 19.022], [1.286, 9.642, 15.543], [10.434, 3.849, 22.288], [5.212, 9.186, 18.809], [8.682, 2.555, 22.66], [10.106, 6.751, 16.921], [1.684, 1.186, 21.182], [3.38, 1.457, 17.086], [5.183, 7.808, 22.668], [3.434, 3.848, 22.285], [5.331, 1.034, 15.353], [5.185, 1.185, 21.182], [8.665, 6.72, 19.131], [1.544, 9.134, 18.453], [7.016, 1.54, 17.17], [3.432, 2.596, 20.699], [8.578, 0.307, 17.406], [5.188, 1.45, 18.996], [1.688, 4.995, 22.719], [3.434, 0.07, 20.896], [8.684, 6.441, 21.199], [1.683, 2.555, 22.653], [8.612, 3.958, 18.51], [10.419, 7.755, 18.653], [8.684, 10.252, 22.716], [10.434, 5.325, 20.907], [7.003, 8.049, 18.536], [10.433, 9.105, 22.295], [5.196, 2.973, 15.222], [1.528, 6.719, 14.984], [5.184, 2.554, 22.654], [10.426, 2.6, 20.701], [8.667, 5.222, 16.812], [5.184, 4.994, 22.718], [1.791, 0.15, 17.172], [10.425, 7.852, 20.713], [8.681, 7.809, 22.674], [8.94, 9.185, 18.494], [6.932, 2.598, 20.7], [5.003, 7.149, 14.527], [8.683, 1.188, 21.185], [6.888, 2.923, 18.604], [5.186, 6.437, 21.196], [6.935, 3.847, 22.287], [10.41, 1.177, 17.046], [6.946, 9.52, 17.02], [1.754, 3.924, 18.533], [5.245, 0.213, 17.31], [3.434, 9.103, 22.291], [6.936, 5.323, 20.904], [1.685, 10.25, 22.713], [0.002, 2.822, 18.451], [5.183, 10.25, 22.714], [1.681, 7.809, 22.666], [8.686, 4.996, 22.72], [5.209, 5.483, 17.417], [3.414, 2.834, 18.556], [6.934, 9.103, 22.294], [1.677, 6.67, 19.0], [1.684, 6.438, 21.196], [6.935, 0.07, 20.9], [3.432, 7.848, 20.711], [6.968, 6.588, 17.128], [4.01, 6.512, 8.998], [0.846, 6.085, 13.336], [3.61, 9.429, 16.913], [1.731, 0.341, 12.263], [9.149, 9.48, 14.192], [0.057, 8.016, 15.319], [3.119, 8.18, 15.071], [1.642, 5.459, 16.787], [3.783, 3.279, 13.82], [10.39, 4.054, 16.795], [1.285, 5.331, 10.709], [3.574, 6.766, 17.032], [5.596, 10.248, 13.988], [0.286, 10.327, 14.139]]}, "structure_after_r2SCAN": {"cell_angstrom": [10.5, 10.5, 28.0], "elements": "O Si Si Si O O O Si O O O Si Si O Si O Si Si Si O Si O O Si O O O Si Si O O O O O Si O O Si O O Si O O O O Si O O Si O O O O Si O Si O O O Si Si O O Si O O O O O O O O O O O O O O O Hf O O O Hf O O O Hf O O Hf O Hf O O O O Hf O O O Hf O O Hf O O Hf Hf Hf O O O Hf O Hf O O O O O Hf Hf Hf Hf O O O Hf Hf O O Hf O O O Hf Hf Hf O Hf O O O Li Li O O O Li Dy Dy O O Li O Li Li", "tags": "00111100000110111001000110100110001110100111110011010100111110001101111012212111111212121221211121122221122121122121221212122111122212221121222111111111111111", "positions_angstrom": [[3.377, 3.662, 5.957], [4.443, 4.417, 6.941], [7.004, 6.229, 9.187], [3.055, 9.952, 12.138], [6.754, 8.663, 13.052], [10.384, 6.152, 11.605], [4.053, 10.207, 8.406], [3.452, 9.07, 7.403], [10.32, 10.194, 5.771], [0.429, 7.787, 7.054], [9.6, 4.135, 7.269], [3.213, 6.928, 11.627], [4.878, 0.444, 9.645], [0.727, 4.237, 5.313], [5.849, 7.273, 13.062], [3.967, 10.509, 10.903], [9.643, 7.278, 10.779], [1.226, 7.245, 8.402], [0.24, 4.218, 8.387], [8.542, 5.193, 14.555], [5.361, 7.169, 6.885], [0.87, 9.965, 8.226], [9.397, 2.346, 5.28], [8.262, 9.304, 12.809], [0.947, 1.361, 9.876], [4.699, 8.564, 6.499], [8.027, 2.21, 10.326], [9.644, 3.925, 5.682], [10.428, 0.563, 8.901], [2.753, 5.586, 12.552], [9.106, -0.018, 9.612], [4.219, 6.012, 6.818], [7.773, 5.666, 7.913], [6.551, 6.678, 5.893], [1.157, 1.797, 11.42], [3.9, 9.916, 13.459], [10.105, 3.842, 9.845], [0.819, 9.331, 6.725], [6.894, 6.094, 12.735], [2.749, 7.837, 8.241], [1.814, 3.294, 6.16], [8.139, 6.855, 10.11], [2.015, 3.173, 11.571], [2.488, 8.381, 12.005], [6.468, 3.674, 13.708], [3.228, 4.012, 12.332], [6.019, 4.172, 6.548], [0.948, 5.666, 8.499], [7.82, 0.583, 10.422], [6.448, -0.002, 9.737], [9.992, 1.498, 7.647], [9.189, 8.498, 11.745], [1.41, 1.772, 5.75], [5.024, 3.695, 9.793], [2.364, 9.515, 6.275], [7.235, 5.285, 6.403], [4.812, 7.241, 11.746], [5.098, 2.072, 9.627], [0.212, 7.786, 9.605], [9.15, 3.155, 11.054], [7.596, 4.759, 13.326], [4.112, 3.984, 8.466], [5.928, 7.349, 8.413], [10.37, 1.303, 6.066], [6.155, 4.91, 9.7], [10.164, 2.193, 11.929], [1.483, 3.366, 7.758], [7.837, 0.183, 11.98], [2.737, 6.396, 10.219], [8.444, 4.167, 12.039], [4.396, 4.012, 11.216], [8.346, 4.826, 5.287], [3.796, 4.354, 16.324], [3.414, 5.589, 20.528], [10.413, 0.338, 20.524], [8.692, 1.684, 18.668], [6.913, 8.116, 20.337], [6.504, 4.301, 16.385], [5.12, 4.334, 18.541], [3.444, 8.37, 18.254], [5.174, 6.99, 18.692], [1.646, 1.682, 18.624], [1.286, 9.85, 15.218], [10.414, 4.115, 21.913], [5.209, 9.454, 18.473], [8.662, 2.821, 22.285], [10.091, 7.013, 16.586], [1.663, 1.451, 20.807], [3.403, 1.767, 16.681], [5.163, 8.073, 22.293], [3.414, 4.113, 21.91], [5.342, 1.199, 15.018], [5.165, 1.45, 20.807], [8.646, 6.976, 18.744], [1.52, 9.41, 18.091], [6.994, 1.805, 16.798], [3.412, 2.862, 20.324], [8.56, 0.563, 17.002], [5.165, 1.728, 18.628], [1.667, 5.261, 22.344], [3.413, 0.335, 20.521], [8.664, 6.707, 20.824], [1.663, 2.821, 22.278], [8.576, 4.216, 18.175], [10.402, 8.051, 18.294], [8.664, 10.518, 22.341], [10.414, 5.591, 20.532], [6.992, 8.306, 18.17], [10.413, 9.37, 21.92], [5.111, 3.123, 15.029], [1.488, 6.924, 14.713], [5.164, 2.82, 22.279], [10.406, 2.866, 20.326], [8.653, 5.504, 16.547], [5.164, 5.26, 22.343], [1.802, 0.426, 16.805], [10.405, 8.117, 20.338], [8.661, 8.074, 22.299], [8.924, 9.456, 18.106], [6.912, 2.864, 20.325], [4.96, 7.136, 14.372], [8.663, 1.454, 20.81], [6.844, 3.189, 18.245], [5.166, 6.702, 20.821], [6.915, 4.113, 21.912], [10.396, 1.428, 16.639], [6.922, 9.767, 16.657], [1.709, 4.168, 18.245], [5.241, 0.448, 16.984], [3.414, 9.369, 21.916], [6.916, 5.589, 20.529], [1.665, 10.516, 22.338], [-0.031, 3.053, 18.091], [5.162, 10.516, 22.339], [1.661, 8.074, 22.291], [8.665, 5.262, 22.345], [5.173, 5.771, 17.045], [3.394, 3.124, 18.198], [6.914, 9.368, 21.919], [1.645, 6.938, 18.633], [1.664, 6.703, 20.821], [6.914, 0.336, 20.524], [3.411, 8.114, 20.336], [6.948, 6.848, 16.764], [3.988, 6.439, 9.004], [0.712, 6.12, 13.266], [3.586, 9.708, 16.603], [1.743, 0.499, 12.221], [9.088, 9.63, 14.128], [0.027, 8.241, 15.018], [3.084, 8.339, 14.851], [1.616, 5.714, 16.562], [3.63, 3.316, 13.682], [10.37, 4.312, 16.472], [1.223, 5.331, 10.692], [3.521, 7.053, 16.724], [5.647, 10.419, 13.732], [0.2, 10.568, 13.942]]}, "notes_on_the_results": {"known_limit": "Where our DFT code holds a lanthanide's 4f shell in the core, it uses pslibrary's PAW files with an added f projector. That projector was set by agreement with VASP, so a repeat in VASP isn't wholly independent. "}, "run_times": ["melt and quench of 2 cells with the learned potential PET-MAD, 64 runs (158 atoms): 2,567 to 4,824 s each on 4 vCPUs (AMD EPYC, Intel Xeon).", "r²SCAN relaxation in our DFT code, 128 runs (158 atoms): 110 to 700 s each on 16 vCPUs (AMD EPYC, Intel Xeon).", "HSE06 single point in our DFT code, 4 runs (158 atoms): 462 to 659 s each on 16 vCPUs (AMD EPYC)."]}